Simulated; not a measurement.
{"formula": "NaNpCl5", "space_group": "C2/c", "property": "band gap", "method": {"name": "HSE06, without phonons or spin–orbit coupling", "program": "dft", "known_error": "We have no test on such magnets, and in our tests on four magnetic dioxides of actinides HSE06 missed the measured gap by 0.3 eV on average."}, "notes": ["Spin–orbit coupling, which is left out, splits a partly filled f shell, and may change this gap markedly.", "Coordinates of k are in the reciprocal axes of the conventional cell.", "The remaining notes are on the crystal's structure and ground state.", "A partly filled 5f shell has several states in r²SCAN, and a calculation can end in one that is up to 0.1 eV per atom above the lowest, with another gap and another ranking of the magnetic orders.", "The ground state's moments on neptunium are the spins alone, without the orbital moments that spin–orbit coupling brings. The real moments on neptunium, and their order, may be quite different, or they may vanish.", "r²SCAN puts the filled 5f levels of neptunium too high and the empty ones too low, so the real gap may be much wider than r²SCAN's, as it was by 1.5 to 2 eV in our tests of three dioxides.", "r²SCAN+rVV10 can choose the wrong magnetic order, or give one to a crystal that really has none."], "caution": "The crystal's structure or ground state is in some doubt; see the notes after the results.", "values": {"band_gap_eV": 3.24, "gap_type": "direct", "valence_top_at": "Γ", "conduction_bottom_at": "Γ", "least_direct_gap_eV": 3.24, "band_gap_with_spin_orbit_eV": null}, "structure": {"cell": {"a": 11.351, "b": 7.957, "c": 10.246, "beta": 115.62}, "sites": [["Na", "4e", 0, 0.4782, 0.25], ["Np", "4a", 0, 0, 0], ["Cl", "4e", 0, 0.1117, 0.25], ["Cl", "8f", 0.0751, 0.2986, 0.9756], ["Cl", "8f", 0.236, 0.0965, 0.6417]], "relaxed_in": "r²SCAN+rVV10", "starting_structure": "a calculated one from the Alexandria database"}, "ground_state": {"method": "r²SCAN+rVV10", "program": "dft", "energy_above_hull_meV_per_atom": 53, "band_gap_eV": 1.49, "band_gap_with_spin_orbit_eV": 1.42, "magnetic_order": "ferromagnetic", "kind_of_order_is_decided_in_this_method": false}, "notes_on_the_results": {"notes": ["Both edges belong to the majority spin.", "The conduction bands are as low at the zone-boundary point k = (1, 0, 0), to within 0.01 eV.", "HSE06 with spin–orbit coupling isn't set up here for magnets. The change that the coupling makes in r²SCAN+rVV10 would leave a gap of 3.17 eV, but what it does to this partly filled shell there needn't hold in HSE06.", "The remaining notes are on the crystal's structure and ground state.", "The magnetic order is undecided, since the lowest states are too close to rank with confidence.", "The gap depends on the order: in r²SCAN+rVV10 and on the same k-points, another state, with opposed spins and no net moment, has a gap that is 0.06 eV wider."]}, "run_times": {"this_property": ["HSE06 single point with band energies, 2 runs (14 atoms, 18 k-points, bands at 7 k-points, spin-polarised): 6.0 to 6.6 min each on 16 vCPUs (Intel Xeon).", "PBEsol+U single point, 2 runs (14 atoms, 9 k-points, spin-polarised): 13 s to 2.1 min each on 4 vCPUs (Intel Xeon).", "PBEsol+U search for the lowest filling of the orbitals (14 atoms, 9 k-points, spin-polarised, light settings): 3.0 min on 4 vCPUs (Intel Xeon).", "Together these used 3.7 vCPU-hours."]}}